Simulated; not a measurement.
{"formula": "C12H9BrN4O", "space_group": "P-1", "property": "electric field gradients and quadrupole couplings", "method": {"name": "r²SCAN+rVV10", "program": "dft", "known_error": "In our tests on 74 crystals, 83 quadrupole couplings of various elements lay typically 10% from the measured ones, and within 25% four times in five, though small ones can be far off."}, "notes": ["The gradients are for atoms at rest. Vzz is the tensor's principal value of largest size. A coupling is the size of eQVzz/h, for the isotope's tabulated quadrupole moment Q (Stone, IAEA, INDC(NDS)-0833, 2021). A site's number counts its element's sites in the structure's order.", "Our tests had no ²H, and no ¹⁴N in a molecule. Where water or a CH₃, NH₃ or NH₄ group turns, a measured coupling is an average, and can be far smaller.", "The remaining notes are on the crystal's structure and ground state.", "In a crystal of molecules, the gap in r²SCAN+rVV10 was typically 35 to 45% narrower than by G₀W₀ in our tests."], "caution": "The crystal's structure or ground state is in some doubt; see the notes after the results.", "values": {"sites": {"C1": {"Vzz_1e21_V_per_m2": 3.09, "asymmetry": 0.07}, "C2": {"Vzz_1e21_V_per_m2": 3.05, "asymmetry": 0.66}, "C3": {"Vzz_1e21_V_per_m2": 2.5, "asymmetry": 0.23}, "C4": {"Vzz_1e21_V_per_m2": 2.86, "asymmetry": 0.42}, "C5": {"Vzz_1e21_V_per_m2": 2.53, "asymmetry": 0.31}, "C6": {"Vzz_1e21_V_per_m2": 3.27, "asymmetry": 0.52}, "C7": {"Vzz_1e21_V_per_m2": 2.37, "asymmetry": 0.58}, "C8": {"Vzz_1e21_V_per_m2": 2.96, "asymmetry": 0.62}, "C9": {"Vzz_1e21_V_per_m2": -3.46, "asymmetry": 0.47}, "C10": {"Vzz_1e21_V_per_m2": 3.11, "asymmetry": 0.08}, "C11": {"Vzz_1e21_V_per_m2": 3.54, "asymmetry": 0.58}, "C12": {"Vzz_1e21_V_per_m2": 2.64, "asymmetry": 0.24}, "H1": {"Vzz_1e21_V_per_m2": 3.22, "asymmetry": 0.18, "isotope": "2H", "quadrupole_coupling_size_MHz": 0.223, "highest_NQR_line_MHz": 0.177}, "H2": {"Vzz_1e21_V_per_m2": 2.87, "asymmetry": 0.06, "isotope": "2H", "quadrupole_coupling_size_MHz": 0.198, "highest_NQR_line_MHz": 0.152}, "H3": {"Vzz_1e21_V_per_m2": 2.7, "asymmetry": 0.08, "isotope": "2H", "quadrupole_coupling_size_MHz": 0.187, "highest_NQR_line_MHz": 0.144}, "H4": {"Vzz_1e21_V_per_m2": 2.83, "asymmetry": 0.04, "isotope": "2H", "quadrupole_coupling_size_MHz": 0.196, "highest_NQR_line_MHz": 0.149}, "H5": {"Vzz_1e21_V_per_m2": 2.79, "asymmetry": 0.07, "isotope": "2H", "quadrupole_coupling_size_MHz": 0.193, "highest_NQR_line_MHz": 0.148}, "H6": {"Vzz_1e21_V_per_m2": 2.5, "asymmetry": 0.11, "isotope": "2H", "quadrupole_coupling_size_MHz": 0.173, "highest_NQR_line_MHz": 0.135}, "H7": {"Vzz_1e21_V_per_m2": 2.91, "asymmetry": 0.06, "isotope": "2H", "quadrupole_coupling_size_MHz": 0.201, "highest_NQR_line_MHz": 0.154}, "H8": {"Vzz_1e21_V_per_m2": 2.76, "asymmetry": 0.07, "isotope": "2H", "quadrupole_coupling_size_MHz": 0.19, "highest_NQR_line_MHz": 0.146}, "H9": {"Vzz_1e21_V_per_m2": 2.79, "asymmetry": 0.07, "isotope": "2H", "quadrupole_coupling_size_MHz": 0.193, "highest_NQR_line_MHz": 0.148}, "O": {"Vzz_1e21_V_per_m2": -14.8, "asymmetry": 0.25, "isotope": "17O", "quadrupole_coupling_size_MHz": 9.17, "highest_NQR_line_MHz": 2.72}, "N1": {"Vzz_1e21_V_per_m2": -10.2, "asymmetry": 0.45, "isotope": "14N", "quadrupole_coupling_size_MHz": 5.05, "highest_NQR_line_MHz": 4.35}, "N2": {"Vzz_1e21_V_per_m2": -10.9, "asymmetry": 0.38, "isotope": "14N", "quadrupole_coupling_size_MHz": 5.36, "highest_NQR_line_MHz": 4.53}, "N3": {"Vzz_1e21_V_per_m2": -8.08, "asymmetry": 0.68, "isotope": "14N", "quadrupole_coupling_size_MHz": 3.99, "highest_NQR_line_MHz": 3.67}, "N4": {"Vzz_1e21_V_per_m2": -10.3, "asymmetry": 0.47, "isotope": "14N", "quadrupole_coupling_size_MHz": 5.1, "highest_NQR_line_MHz": 4.42}, "Br": {"Vzz_1e21_V_per_m2": 73.5, "asymmetry": 0.08, "Vzz_axis": "towards a neighbouring C", "isotope": "79Br", "quadrupole_coupling_size_MHz": 548, "highest_NQR_line_MHz": 274}}}, "structure": {"cell": {"a": 5.796, "b": 7.73, "c": 12.692, "alpha": 91.5, "beta": 83.13, "gamma": 78.4}, "sites": [["C", "2i", 0.0332, 0.0171, 0.2734], ["C", "2i", -0.0316, 0.4845, 0.2898], ["C", "2i", 0.0852, 0.9281, 0.3639], ["C", "2i", 0.1722, 0.1303, 0.0991], ["C", "2i", 0.2151, 0.0379, 0.1948], ["C", "2i", 0.1642, 0.4123, 0.3397], ["C", "2i", 0.2134, 0.5724, 0.158], ["C", "2i", 0.248, 0.6684, 0.0585], ["C", "2i", 0.3214, 0.8618, 0.3762], ["C", "2i", 0.4512, 0.97, 0.2094], ["C", "2i", 0.4102, 0.4955, 0.2066], ["C", "2i", 0.5051, 0.8814, 0.2995], ["H", "2i", 0.1096, 0.302, 0.9448], ["H", "2i", 0.0557, 0.087, 0.575], ["H", "2i", 0.2101, 0.5238, 0.6763], ["H", "2i", 0.1492, 0.9249, 0.7357], ["H", "2i", 0.1416, 0.3487, 0.4144], ["H", "2i", 0.3291, 0.1523, 0.0488], ["H", "2i", 0.3127, 0.1724, 0.69], ["H", "2i", 0.412, 0.5004, 0.8295], ["H", "2i", 0.4071, 0.0106, 0.8505], ["O", "2i", 0.4425, 0.6951, 0.0222], ["N", "2i", -0.0073, 0.5654, 0.1991], ["N", "2i", 0.0384, 0.8131, 0.9251], ["N", "2i", 0.0434, 0.7232, 0.0156], ["N", "2i", 0.3854, 0.4163, 0.2981], ["Br", "2i", 0.3984, 0.7467, 0.5013]], "relaxed_in": "r²SCAN+rVV10", "starting_structure": "a measured one from the Crystallography Open Database"}, "ground_state": {"method": "r²SCAN+rVV10", "program": "dft", "energy_above_hull_meV_per_atom": 319, "magnetic_order": "none"}, "notes_on_the_results": {"notes": ["By Löwdin's projections, Br's p orbital along the axis of Vzz holds 1.19 electrons, and the two across it 1.94 each on average. These counts move charge from anions to cations, so they compare only between sites with like neighbours, and to about 0.03 electron. In our tests such counts followed large changes of a gradient, but not always those of about 10%.", "The remaining notes are on the crystal's structure and ground state.", "The crystal's relaxation moved far from the starting structure.", "Its volume ends 7% smaller and its cell's c ends 10% shorter than in the measured structure from which it began. The calculation leaves out thermal and zero-point expansion."]}, "run_times": {"this_property": ["r²SCAN+rVV10 single point with electric field gradients (54 atoms, 80 k-points): 25 s on 16 vCPUs (Intel Xeon).", "r²SCAN+rVV10 single point (54 atoms, 80 k-points): 32 s on 16 vCPUs (Intel Xeon).", "Together these used 15 vCPU-minutes."]}}